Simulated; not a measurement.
{"formula": "MgPd9Zn2", "space_group": "P4/mmm", "property": "plasma frequency and Fermi velocity", "method": {"name": "r²SCAN", "program": "The DFT code and BoltzTraP2 26.3.1", "known_error": "In our tests on 28 metals, its plasma frequencies missed the measured ones by 13% in the median and were mostly too high, most of all in the magnets Fe and FeSn, at 1.7 and 2.6 times the measured."}, "notes": ["BoltzTraP2 interpolated the bands from 5100 irreducible k-points. The sums over the Fermi surface are at 300 K, without spin–orbit coupling. The plasma frequency is Drude's, unscreened. All electrons are taken to have one mean free path λ, which isn't calculated. Correlations that make electrons heavier are left out."], "values": {"plasma_frequency_eV": 5.06, "rms_fermi_velocity_1e5_m_per_s": 3.86, "resistivity_times_mean_free_path_1e-16_ohm_m2": 9.14, "lowest_plasma_frequency_eV": 4.8, "highest_plasma_frequency_eV": 5.18, "resistivity_times_mean_free_path_along_best_axis_1e-16_ohm_m2": 8.9, "resistivity_times_mean_free_path_along_worst_axis_1e-16_ohm_m2": 9.66}, "structure": {"cell": {"a": 3.893, "c": 11.667}, "sites": [["Mg", "1a", 0, 0, 0], ["Pd", "1c", 0.5, 0.5, 0], ["Pd", "2e", 0, 0.5, 0.5], ["Pd", "2h", 0.5, 0.5, 0.3349], ["Pd", "4i", 0, 0.5, 0.1713], ["Zn", "2g", 0, 0, 0.3366]], "relaxed_in": "r²SCAN", "starting_structure": "a calculated one from the Alexandria database"}, "ground_state": {"method": "r²SCAN", "program": "dft", "energy_above_hull_meV_per_atom": 44, "magnetic_order": "none"}, "notes_on_the_results": {"notes": ["The plasma frequency is 5.18 eV in the ab plane and 4.80 along c, with a root mean square of 5.06. On their own k-mesh, these sums have 0.97 states per eV and atom at the Fermi level.", "The resistivity times λ is 8.90 × 10⁻¹⁶ Ω m² in the ab plane and 9.66 along c, with a harmonic mean of 9.14."]}, "run_times": {"this_property": ["r²SCAN single point with band energies (12 atoms, 256 k-points, bands at 56 k-points): 38 s on 4 vCPUs (Intel Xeon).", "r²SCAN single point with band energies, 18 runs (12 atoms, 256 k-points): from 9 s (bands at 126 k-points) to 84 s (bands at 729 k-points) on 16 vCPUs, summing to 6.6 min.", "BoltzTraP2, band interpolation and Boltzmann transport, 5 runs (12 atoms, 12 bands): from 11 s (56 irreducible k-points) to 35 s (1,836 irreducible k-points) on 4 vCPUs (AMD EPYC), summing to 89 s.", "BoltzTraP2, band interpolation and Boltzmann transport (12 atoms, 12 bands, 5,100 irreducible k-points): 2.2 min on 32 vCPUs (AMD EPYC).", "Together these used 3.1 vCPU-hours."]}}